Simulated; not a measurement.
{"formula": "PbTe", "space_group": "Fm-3m", "property": "relaxed structure and formation energy", "method": {"name": "r²SCAN+rVV10", "program": "dft", "known_error": "On compounds with a large volume per atom in our tests, it missed measured formation enthalpies by 0.06 eV per atom and volumes by 1.7% on average. Its competing phases and elements may have used one too. Put on one zero, their energies agreed within 0.13 meV per atom in nine of ten, but about one magnetic run in fifty ended in another state."}, "notes": ["A learned potential took the relaxation's first steps, and DFT finished it. No distortion of lower symmetry was looked for, except any that an order of spins or orbitals brings, so the crystal may be unstable against one.", "The values with spin–orbit coupling rest on a further run, with no atom moved. All the others leave it out. In our tests on four compounds of Pb, formation energies lay 0.12 eV per atom below measured enthalpies on average without the coupling, and 0.03 below with it.", "The hull is built from a list of measured and predicted phases of these elements, in the same method. Most of those were relaxed by a learned potential and then loosely by DFT, which in a few left the potential's cell as it was.", "Without spin–orbit coupling, which lowers free atoms of Tl, Pb, Bi and Po, the cohesive energy is too high.", "The formation energy is relative to fcc Pb and trigonal Te.", "Our list of phases has no other structure of this formula, so none was compared.", "Its two gaps alone don't show whether spin–orbit coupling has inverted the bands.", "Without spin–orbit coupling, the gap in r²SCAN+rVV10 of a compound of Pb, Bi or Po can be far wider than the real one, as it is in PbTe and Bi₂Te₃.", "With spin–orbit coupling a gap in r²SCAN+rVV10 is usually too narrow, unless the bands are inverted, so it needn't be nearer the real one than the gap without."], "caution": "Some of these results are doubtful; see the notes after them.", "values": {"formation_energy_eV_per_atom": -0.489, "energy_above_hull_meV_per_atom": 0, "cohesive_energy_eV_per_atom": 3.29, "band_gap_eV": 1.02, "gap_is_direct": true, "least_direct_gap_eV": 1.02, "density_g_per_cm3": 8.13, "volume_Å3_per_atom": 34.18, "magnetic_order": "none", "formation_energy_with_spin_orbit_eV_per_atom": -0.394, "band_gap_with_spin_orbit_eV": 0.09, "least_direct_gap_with_spin_orbit_eV": 0.09, "dimensions_of_bonding": 3, "is_polar": false, "nearest_neighbours_Å": {"Pb–Te": 3.25}, "neighbours": {"Pb": "6 Te at 3.25 Å [PbTe₆ octahedron]", "Te": "6 Pb at 3.25 Å"}, "lowest_mixture_of_other_formulas": [{"formula": "PbTe2", "space_group": "I4/mcm", "share_of_atoms": 0.75, "formation_energy_eV_per_atom": -0.276, "structure_is_by_analogy": true}, {"formula": "Pb", "share_of_atoms": 0.25}], "energy_above_that_mixture_meV_per_atom": -282}, "measured": ["Measured at 298 K: a = 6.454 Å (Noda et al., Acta Crystallographica C, 1987; COD 9011358). The relaxed volume is 1.7% larger.", "The measured enthalpy of formation is −0.366 eV per atom, at 298 K, taken here to be of the form with space group Fm-3m (quoted by Wikipedia).", "The measured band gap is 0.19 eV, at 4 K, taken here to be of the form with space group Fm-3m (quoted by Romero et al., arXiv:0808.3152, 2008).", "The measured distance between the levels that may invert is 0.19 eV, at 4 K (quoted by Ye et al., arXiv:1704.07516, 2017).", "The measured topological class is trivial, by angle-resolved photoemission, on a single crystal (Tanaka et al., arXiv:1206.5399, 2012).", "The measured electron mass is 0.024 mₑ, the transverse mass, at 4 K (quoted by Egerton, thesis, 1968).", "The measured hole mass is 0.022 ± 0.003 mₑ, the transverse mass, at 4 K (quoted by Egerton, thesis, 1968).", "The measured bulk modulus is 39.8 GPa, at 300 K (quoted by Zhang et al., Physical Review B, 2009).", "The measured isotropic shear modulus is 23.1 GPa (quoted by Toher et al., arXiv:1611.05714, 2016).", "The measured isotropic Poisson's ratio is 0.256 (quoted by Toher et al., arXiv:1611.05714, 2016).", "The measured hardness is 0.353 GPa, a mean Vickers hardness, under 0.98 N, by microindentation, on grains of the natural mineral (Young, thesis, 1961).", "The measured Debye temperature is 168 K, from the low-temperature heat capacity, on a single crystal (Matsushita et al., arXiv:cond-mat/0605717, 2006).", "The measured pressure of the first change of structure is 5.7 GPa, at room temperature, by infrared absorption, on thin flakes (Xi et al., arXiv:1406.1726, 2014).", "The measured melting point is 1197 K (quoted by Mousatov and Hartnoll, arXiv:1908.04792, 2019).", "The measured heat capacity is 25.25 J/(K·mol of atoms), at 298 K (quoted by the CRC Handbook of Chemistry and Physics, 2000).", "The measured standard entropy is 55 J/(K·mol of atoms), at 298 K (quoted by the CRC Handbook of Chemistry and Physics, 2000).", "The measured thermal conductivity of the lattice is 2.5 W/(m K), at 300 K (quoted by Toher et al., arXiv:1407.7789, 2014).", "The measured highest zone-centre phonon that isn't an LO mode is 31.7 cm⁻¹, a transverse optical mode, at 300 K (quoted by Zhang et al., Physical Review B, 2009).", "The measured electronic permittivity is 33, from the infrared refractive index (quoted by Egerton, thesis, 1968).", "The measured electron mobility is 1600 cm²/(V s), at 295 K, by the Hall effect, on a single crystal (quoted by Egerton, thesis, 1968).", "The measured hole mobility is 750 cm²/(V s), at 295 K, by the Hall effect, on a single crystal (quoted by Egerton, thesis, 1968).", "The measured electron affinity is 4.6 ± 0.3 eV, by photoemission (Spicer and Lapeyre, Physical Review, 1965).", "The measured elastic constants are C₁₁ = 125.8 GPa, C₁₂ = 4.38 GPa and C₄₄ = 14.9 GPa, at 10 K (quoted by Wagner, 2007).", "Other published values of the elastic constants are C₁₁ = 108 GPa, C₁₂ = 7.65 GPa and C₄₄ = 13.4 GPa, at 303 K (quoted by Wagner, 2007).", "A measured enthalpy of formation is usually for about 298 K, and from the elements in their standard states. It includes zero-point motion and the heat that the compound and its elements take up from 0 K, which a calculated formation energy leaves out.", "A measured gap includes the effects of vibrations and of spin–orbit coupling, which usually narrow it, and an optical one is lower again by the exciton's binding. Where the gap is indirect, a value that isn't said to be direct or indirect may be the lowest direct gap.", "Measured: band gap 0.32 eV (direct).", "Measured: band gap 0.32 eV (rock salt, 300 K).", "Measured: band gap 0.29 eV (bulk).", "Measured: cohesive energy 465 kJ/mol (heats of formation).", "Measured: cohesive energy 465 kJ/mol, or 2.41 eV per atom (heats of formation).", "Measured: density 8.164 g/cm³ (altaite, 293 K).", "Measured: density 8.2 g/cm³ (rock salt, 300 K).", "Measured: density 8.16 g/cm³ (given as specific gravity).", "Measured: formation enthalpy -16.4 kcal/mol, or -0.356 eV/atom (298 K).", "Measured: formation enthalpy -70.2 kJ/mol (NaCl type (B1), 298 K).", "Measured: formation enthalpy -68.6 kJ/mol (altaite, 298.15 K).", "Measured: smallest direct gap 0.32 eV (rocksalt, 300 K).", "Measured: smallest direct gap 0.32 eV (rocksalt, 300 K, direct).", "Measured: volume 33.61 Å³/atom (298 K, diffraction).", "Measured: volume 33.60 Å³/atom (diffraction).", "Measured: volume 33.73 Å³/atom (diffraction)."], "structure": {"cell": {"a": 6.491}, "sites": [["Pb", "4a", 0, 0, 0], ["Te", "4b", 0.5, 0.5, 0.5]], "relaxed_in": "r²SCAN+rVV10", "before_relaxation": {"source": "a calculated one from the Materials Project", "space_group": "Pnma", "cell": {"a": 8.5, "b": 4.649, "c": 7.068}, "sites": [["Pb", "4c", 0.0408, 0.25, 0.2289], ["Te", "4c", 0.1899, 0.25, 0.6201]]}}, "notes_on_the_results": {"notes": ["The crystal's relaxation moved far from the starting structure.", "The crystal's relaxation began in space group Pnma with 8 atoms in the primitive cell, and ended within 0.03 Å of the higher symmetry of space group Fm-3m.", "Through its 6 Te, Pb shares edges with 12 Pb, and corners with 6 Pb (Pb–Te–Pb 180°).", "The relaxed crystal is itself among the listed phases, one from the Materials Project, and the Materials Project or the COD lists a sample in its space group.", "No moments survive from a start with parallel spins.", "The band gap is direct, at L."]}, "run_times": {"relaxation_and_ground_state": ["r²SCAN+rVV10 single point, 4 runs: from 7 s (2 atoms, 5×5×5 k-mesh, spin-polarised) to 13 s (8 atoms, 36 k-points, spin-polarised) on 4 vCPUs (Intel Xeon), summing to 34 s.", "r²SCAN+rVV10 relaxation, 3 runs: from 8 s (2 atoms, 5×5×5 k-mesh, 3 steps) to 50 s (8 atoms, 36 k-points, 11 steps) on 4 vCPUs (Intel Xeon), summing to 68 s.", "r²SCAN+rVV10 relaxation (8 atoms, 140 k-points, 5 steps): 7 s on 16 vCPUs (Intel Xeon).", "r²SCAN+rVV10 single point with band energies, 2 runs (2 atoms, 5×5×5 k-mesh): 7 s (bands at 13 k-points) and 9 s (bands at 47 k-points) on 4 vCPUs (Intel Xeon).", "r²SCAN+rVV10+SOC single point with band energies, 2 runs (2 atoms, 5×5×5 k-mesh): 9 s (bands at 9 k-points) and 9 s (with a search for the band edges over many further k-points) on 4 vCPUs (Intel Xeon).", "Together these used 11 vCPU-minutes."]}}